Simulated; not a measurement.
{"formula": "InP", "crystal": "InP", "space_group": "F-43m", "property": "how much a point defect lowers the lattice thermal conductivity", "of": {"defect": "Sb on In's site", "site": "4a (0, 0, 0)", "charge": 0, "unpaired_electrons": 0, "guest's_distance_from_that_site_in_r²SCAN_Å": 0.0, "masses_amu": {"Sb": 121.8, "In": 114.8}, "1e20_per_cm3_as_percent_of_the_atoms": 0.26}, "series": ["Defects on In's site in InP, at a charge of 0, as scatterers of heat", "Sb on In's site in InP, at each charge, as a scatterer of heat", "Sb on In's site in different crystals, at a charge of 0, as a scatterer of heat"], "method": {"programs": "VASP 6.6.1 for the forces, phono3py 4.13 for three-phonon scattering and the Boltzmann equation, FourPhonon 1.3 for four-phonon scattering, and our own scripts for the sum over the three lowest branches, isotope scattering (by Tamura's formula), relaxations, force constants and T-matrix", "steps": ["The defect's spin and starting structure were taken from a separate search of ours in VASP, among several structures. By that search's energies in r²SCAN+rVV10, set against HSE06's band edges, this is its stable charge for Fermi levels from 1.15 to 1.42 eV above the valence-band top, in a gap of 1.42 eV.", "It was relaxed in r²SCAN in supercells of 64 and 216 sites, and from r²SCAN's structure in HSE06 and in PBEsol in 64, each at that method's own lattice constants. Since one k-point can distort a defect in the small supercell, r²SCAN relaxed it there with 4 symmetric ones, and the force that one alone then leaves was taken out of the other two methods' relaxations. Its distances and stretching constants are given for the large supercell in r²SCAN, and for the small one in the other two.", "In each of those, force constants were calculated for the guest and its first neighbours, and for any far-moved or spin-bearing atoms and their neighbours, by moves of ±0.02 Å, with symmetry used for equivalent atoms. In r²SCAN's small supercell that was done for the nearest 17 atoms, out to about the second neighbours, and every method takes the outer ones' part from there. HSE06 and PBEsol take the change from the small supercell to the large one from r²SCAN. Further out, to about 12 Å, the change in the force constants comes from the defect's strain and the pure crystal's third-order constants.", "Each phonon's rate of scattering is the T-matrix's, which holds to all orders for one defect in an endless crystal (after Mingo and others, 2010). It's averaged over the defect's orientations, multiplied by the concentration, and added to the phonon's other rates. A rate that is given for a frequency is a weighted mean over the phonons within about 12% of it, each scaled to it as the fourth power (or within about 20% and as the square, for the pure crystal's). So near a sharp resonance it can be far from the rate at that very frequency. Mass and bonds interfere, so their separate parts don't add up to the whole. A resonance here is a frequency at which one scattering channel's phase shift rises through an odd multiple of π/2, where that channel scatters as strongly as it can. It may be sharp or very broad, and is counted only if the shift goes on by at least 0.1π before it falls back. The shifts are found with the crystal's spectrum smoothed over about 0.2% of its highest frequency, so a resonance that needs a sharper feature of that spectrum, such as a flat band's edge, isn't counted. In 200 tests on coarser grids of frequencies and wavevectors, 96% gave the same result within 3%. In the others the lowest resonance moved by up to 60%, or was found on only one grid.", "The pure crystal was relaxed in each method, at 0 K and with no thermal expansion. HSE06's was relaxed in r²SCAN with the hybrid's change in the forces and stress added, as found in a supercell of 64 atoms.", "Its harmonic force constants come from moving each atom by ±0.02 Å, in r²SCAN in a supercell of 216 atoms. HSE06's and PBEsol's are those, plus the method's own difference from r²SCAN in 64 atoms. Each supercell has one k-point, away from Γ, and a cutoff of 420 eV. The host's In has its d shell in the PAW core. The dipoles' long-range part has VASP's Born charges in PBEsol, and the electronic permittivity in r²SCAN from our DFT code. It's multiplied by 1.01 in HSE06 and 0.87 in PBEsol, as fitted to their distant force constants.", "Its third- and fourth-order constants were fitted to the forces in small, randomly shaken supercells, in r²SCAN and in PBEsol. HSE06 has no fit of its own. It takes r²SCAN's, with the third order multiplied by 1.04, the ratio of the two methods' cubic forces in one shaken supercell.", "The conductivity is the lattice's alone, with three-phonon, four-phonon and natural isotope scattering, and is a mean over directions unless one is named. Relaxation times were summed over a mesh of 29,791 wavevectors, except in the three lowest branches, which our own script summed over 6,000 distinct ones that crowd towards Γ. There the three- and four-phonon rates are interpolated, with the three-phonon ones near Γ calculated on meshes two and four times as fine. For longer waves than were calculated, both are taken to fall as the square of the frequency. What the full solution of the Boltzmann equation adds to the relaxation times' result was taken from a mesh of 9,261 wavevectors, and the tunnelling between branches was added."], "known_error": "This method missed our pass mark against measurements at 300 K. For 11 impurities that give few free carriers, r²SCAN's added thermal resistivity is typically off by a factor of 1.6, either way, where the mark was 1.5. The worst three are off by 2.5 to 3, and the conductivity itself typically by 22%. Of 21 pairs of their samples that differ clearly, 15 are in the right order. A twelfth impurity gave no result. The change in the force constants is cut off beyond the nearest atoms, in every method alike. Against r²SCAN's own forces for a frozen sound wave, on ten dopants, that put the bonds' part of the scattering off by about 10% in the middle of the acoustic band, and by a typical factor of 1.5 (2.7 at worst) at the lowest frequencies tested, either way. Against published calculations of 12 defects, r²SCAN's added resistivity is within 40% for nine. For three shallow dopants it's about two to four times smaller than theirs, which we haven't explained."}, "results": {"r²SCAN": {"mean_conductivity_at_300_K_W_per_m_K": {"pure": 63.4, "1e17 per cm³": 61.5, "1e18 per cm³": 52.3, "1e19 per cm³": 34.4, "1e20 per cm³": 16.8, "1e21 per cm³": 5.37}, "defects_per_cm3_that_lower_it_by": {"a tenth": 4.3e+17, "half": 1.4e+19}, "with_1e20_defects_per_cm3": {"fall_at_300_K_percent": 73, "added_thermal_resistivity_at_300_K_m_K_per_kW": 44, "conductivity_at_300_K_with_part_of_the_scattering_W_per_m_K": {"the change of mass alone": 62.4, "the change of the bonds alone": 16.9}, "other_conductivities_W_per_m_K": {"at 200 K": {"pure": 114, "with_defects": 22.2}, "at 400 K": {"pure": 41.8, "with_defects": 13.6}, "at 600 K": {"pure": 23.1, "with_defects": 9.75}, "with boundaries that limit free paths to 20 nm, at 300 K": {"pure": 5.05, "with_defects": 3.57}, "with boundaries that limit free paths to 100 nm, at 300 K": {"pure": 14.2, "with_defects": 7.05}, "with boundaries that limit free paths to 1000 nm, at 300 K": {"pure": 36.9, "with_defects": 11.3}}, "below_which_half_of_the_heat_is_carried_by_relaxation_times_at_300_K": {"frequency_THz": {"pure": 1.5}, "free_path_nm": {"pure": 620}}, "mean_scattering_rates_of_phonons_at_300_K_per_ns": {"0.5 THz": {"by_the_defects": 1.3, "by_their_mass_alone": 0.00019, "by_their_bonds_alone": 1.3, "in_the_pure_crystal": 1.2}, "1 THz": {"by_the_defects": 72, "by_their_mass_alone": 0.0046, "by_their_bonds_alone": 70, "in_the_pure_crystal": 5.0}, "1.5 THz": {"by_the_defects": 160, "by_their_mass_alone": 0.06, "by_their_bonds_alone": 160, "in_the_pure_crystal": 5.9}, "2 THz": {"by_the_defects": 54, "by_their_mass_alone": 0.44, "by_their_bonds_alone": 53, "in_the_pure_crystal": 20}}}, "lowest_resonance": {"frequency_THz": 1.3}, "the_guest's_neighbours": [{"to": "4 P", "distance_Å": 2.7, "stretching_constant_eV_per_Å2": 3.6}], "In's_neighbours_in_the_pure_crystal": [{"to": "4 P", "distance_Å": 2.58, "stretching_constant_eV_per_Å2": 5.6}], "principal_stiffnesses_against_moving_that_atom_alone_eV_per_Å2": {"Sb": [7.5, 7.5, 7.5], "In in the pure crystal": [9.1, 9.1, 9.1]}}, "HSE06": {"mean_conductivity_at_300_K_W_per_m_K": {"pure": 70.2, "1e17 per cm³": 67.6, "1e18 per cm³": 56.2, "1e19 per cm³": 36.4, "1e20 per cm³": 17.5, "1e21 per cm³": 5.3}, "defects_per_cm3_that_lower_it_by": {"a tenth": 3.4e+17, "half": 1.2e+19}, "with_1e20_defects_per_cm3": {"fall_at_300_K_percent": 75, "added_thermal_resistivity_at_300_K_m_K_per_kW": 43, "conductivity_at_300_K_with_part_of_the_scattering_W_per_m_K": {"the change of mass alone": 69.1, "the change of the bonds alone": 17.6}, "other_conductivities_W_per_m_K": {"at 200 K": {"pure": 124, "with_defects": 22.8}, "at 400 K": {"pure": 46.4, "with_defects": 14.2}, "at 600 K": {"pure": 26.5, "with_defects": 10.2}, "with boundaries that limit free paths to 20 nm, at 300 K": {"pure": 5.17, "with_defects": 3.63}, "with boundaries that limit free paths to 100 nm, at 300 K": {"pure": 14.8, "with_defects": 7.28}, "with boundaries that limit free paths to 1000 nm, at 300 K": {"pure": 39.8, "with_defects": 11.8}}, "below_which_half_of_the_heat_is_carried_by_relaxation_times_at_300_K": {"frequency_THz": {"pure": 1.6}, "free_path_nm": {"pure": 690}}, "mean_scattering_rates_of_phonons_at_300_K_per_ns": {"0.5 THz": {"by_the_defects": 1.5, "by_their_mass_alone": 0.00017, "by_their_bonds_alone": 1.5, "in_the_pure_crystal": 1.1}, "1 THz": {"by_the_defects": 89, "by_their_mass_alone": 0.0039, "by_their_bonds_alone": 87, "in_the_pure_crystal": 4.9}, "1.5 THz": {"by_the_defects": 170, "by_their_mass_alone": 0.044, "by_their_bonds_alone": 170, "in_the_pure_crystal": 4.6}, "2 THz": {"by_the_defects": 63, "by_their_mass_alone": 0.38, "by_their_bonds_alone": 62, "in_the_pure_crystal": 17}}}, "lowest_resonance": {"frequency_THz": 1.3}, "the_guest's_neighbours": [{"to": "4 P", "distance_Å": 2.68, "stretching_constant_eV_per_Å2": 3.9}], "In's_neighbours_in_the_pure_crystal": [{"to": "4 P", "distance_Å": 2.56, "stretching_constant_eV_per_Å2": 5.8}], "principal_stiffnesses_against_moving_that_atom_alone_eV_per_Å2": {"Sb": [8.0, 8.0, 8.0], "In in the pure crystal": [9.4, 9.4, 9.4]}}, "PBEsol": {"mean_conductivity_at_300_K_W_per_m_K": {"pure": 52.4, "1e17 per cm³": 51.3, "1e18 per cm³": 44.9, "1e19 per cm³": 30.5, "1e20 per cm³": 15.7, "1e21 per cm³": 5.66}, "defects_per_cm3_that_lower_it_by": {"a tenth": 5.9e+17, "half": 1.9e+19}, "with_1e20_defects_per_cm3": {"fall_at_300_K_percent": 70, "added_thermal_resistivity_at_300_K_m_K_per_kW": 45, "conductivity_at_300_K_with_part_of_the_scattering_W_per_m_K": {"the change of mass alone": 51.6, "the change of the bonds alone": 15.8}, "other_conductivities_W_per_m_K": {"at 200 K": {"pure": 97.6, "with_defects": 21.3}, "at 400 K": {"pure": 34.2, "with_defects": 12.5}, "at 600 K": {"pure": 18.5, "with_defects": 8.71}, "with boundaries that limit free paths to 20 nm, at 300 K": {"pure": 4.65, "with_defects": 3.36}, "with boundaries that limit free paths to 100 nm, at 300 K": {"pure": 12.4, "with_defects": 6.41}, "with boundaries that limit free paths to 1000 nm, at 300 K": {"pure": 30.6, "with_defects": 10.1}}, "below_which_half_of_the_heat_is_carried_by_relaxation_times_at_300_K": {"frequency_THz": {"pure": 1.4}, "free_path_nm": {"pure": 630}}, "mean_scattering_rates_of_phonons_at_300_K_per_ns": {"0.5 THz": {"by_the_defects": 1.1, "by_their_mass_alone": 0.00023, "by_their_bonds_alone": 1.1, "in_the_pure_crystal": 1.5}, "1 THz": {"by_the_defects": 59, "by_their_mass_alone": 0.0059, "by_their_bonds_alone": 58, "in_the_pure_crystal": 4.5}, "1.5 THz": {"by_the_defects": 130, "by_their_mass_alone": 0.098, "by_their_bonds_alone": 130, "in_the_pure_crystal": 9.6}, "2 THz": {"by_the_defects": 41, "by_their_mass_alone": 0.43, "by_their_bonds_alone": 40, "in_the_pure_crystal": 27}}}, "lowest_resonance": "none up to 2.9 THz, below which over 90% of the pure crystal's heat is carried", "the_guest's_neighbours": [{"to": "4 P", "distance_Å": 2.67, "stretching_constant_eV_per_Å2": 4.0}], "In's_neighbours_in_the_pure_crystal": [{"to": "4 P", "distance_Å": 2.57, "stretching_constant_eV_per_Å2": 5.6}], "principal_stiffnesses_against_moving_that_atom_alone_eV_per_Å2": {"Sb": [7.7, 7.7, 7.7], "In in the pure crystal": [8.9, 8.9, 8.9]}}}, "agreement": "At 300 K, 1e20 of these defects per cm³ lower the mean conductivity by 73% in r²SCAN, 75% in HSE06 and 70% in PBEsol. So the methods agree closely on the added resistivity, whose largest value is 1.04 times the smallest. Beside that of the In that it replaces, the guest's mean stiffness is 18% lower in r²SCAN, 15% lower in HSE06 and 14% lower in PBEsol. In every method the change of the bonds alone scatters more than that of mass. The lowest resonance is at 1.3 THz in r²SCAN and 1.3 THz in HSE06, but PBEsol has none in the range that was searched.", "structure": {"host": {"cell_in_Å": {"r²SCAN": {"a": 5.947}, "HSE06": {"a": 5.922}, "PBEsol": {"a": 5.932}}, "sites_in_r²SCAN": [["In", "4a", 0.0, 0.0, 0.0], ["P", "4c", 0.25, 0.25, 0.25]], "starting_structure": "a measured one from the Crystallography Open Database"}, "the_guest's_place_in_r²SCAN_as_fractions_of_the_cell": [0.0, 0.0, 0.0], "nearby_atoms_in_r²SCAN_in_Å_from_the_guest_with_x_along_a_and_y_in_the_plane_of_a_and_b": [["Sb", 0.0, 0.0, 0.0], ["P", 1.56, 1.56, 1.56], ["P", -1.56, -1.56, 1.56], ["P", -1.56, 1.56, -1.56], ["P", 1.56, -1.56, -1.56], ["In", 3.0, 3.0, 0.0], ["In", -3.0, -3.0, 0.0], ["In", -3.0, 0.0, -3.0], ["In", 0.0, 3.0, -3.0], ["In", 3.0, 0.0, 3.0], ["In", 0.0, -3.0, 3.0], ["In", 3.0, -3.0, 0.0], ["In", 0.0, -3.0, -3.0], ["In", 3.0, 0.0, -3.0], ["In", -3.0, 3.0, 0.0], ["In", -3.0, 0.0, 3.0], ["In", 0.0, 3.0, 3.0]]}, "notes": {"on all the methods": ["These values are for this defect alone, spread at random, with no clusters or precipitates. The higher concentrations may be far more than the crystal can dissolve.", "Spin–orbit coupling is left out.", "In r²SCAN, the added resistivity at 1e20 per cm³ changes by 2.7% without the finest mesh of wavevectors, by relaxation times, and by 3.8% if the second neighbours' own force constants come from the strain alone.", "In the small supercell, one k-point leaves a force of up to 0.26 eV/Å in r²SCAN on the structure that was relaxed with several. So the defect feels its periodic images strongly there, and the other methods' differences from r²SCAN are less sure.", "The pure crystal's own force constants and scattering rates were calculated once beforehand, in 161 core-hours, which the runs below leave out."], "on r²SCAN": ["Left free, it lost some of the symmetry of r²SCAN's structure in the small supercell, but gained only 6 meV by that. The single k-point lacks that symmetry too and is the likely cause, so it was relaxed again with the symmetry held, and that is the structure used."], "on HSE06": ["Force constants that should be equal differ from their mean by up to 0.30 eV/Å², or 3% of a host atom's stiffness, so they are rough.", "Left free, it lost some of the symmetry of r²SCAN's structure in the small supercell, but gained only 1 meV by that. The single k-point lacks that symmetry too and is the likely cause, so it was relaxed again with the symmetry held, and that is the structure used."], "on PBEsol": ["Force constants that should be equal differ from their mean by up to 0.29 eV/Å², or 3.1% of a host atom's stiffness, so they are rough.", "Left free, it lost some of the symmetry of r²SCAN's structure in the small supercell, but gained only 1 meV by that. The single k-point lacks that symmetry too and is the likely cause, so it was relaxed again with the symmetry held, and that is the structure used."]}, "run_times": ["r²SCAN relaxation in VASP, 4 runs (64 to 216 atoms): 523 to 4,342 s each on 32 vCPUs (Intel Xeon).", "r²SCAN relaxation in VASP (64 atoms): 72 s on 16 vCPUs (Intel Xeon).", "r²SCAN force constants in VASP (64 atoms): 1,018 s on 16 vCPUs (AMD EPYC).", "the change in the force constants, and the supercell's stability, 4 runs: 1 to 2 s each on 4 vCPUs (AMD EPYC, Intel Xeon).", "r²SCAN force constants in VASP, 2 runs (216 atoms): 1,315 to 1,951 s each on 32 vCPUs (AMD EPYC, Intel Xeon).", "the change in the force constants, matched between the supercells, 3 runs: 1 to 2 s each on 4 vCPUs (Intel Xeon).", "the T-matrix, and the Boltzmann equation in phono3py, 3 runs: 279 to 339 s each on 16 vCPUs (AMD EPYC, Intel Xeon).", "the scattering's phase shifts, for any resonances, 3 runs: 72 to 80 s each on 16 vCPUs (AMD EPYC, Intel Xeon).", "HSE06 relaxation in VASP, 2 runs (64 atoms): 286 to 658 s each on 16 vCPUs (AMD EPYC).", "HSE06 force constants in VASP (64 atoms): 1,102 s on 16 vCPUs (AMD EPYC).", "PBEsol relaxation in VASP, 2 runs (64 atoms): 39 to 184 s each on 16 vCPUs (AMD EPYC, Intel Xeon).", "PBEsol force constants in VASP (64 atoms): 164 s on 16 vCPUs (Intel Xeon)."]}